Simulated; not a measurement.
{"formula": "Y5Ag3", "space_group": "P4/mmm", "property": "plasma frequency and Fermi velocity", "method": {"name": "r²SCAN", "program": "The DFT code and BoltzTraP2 26.3.1", "known_error": "In our tests on 28 metals, its plasma frequencies missed the measured ones by 13% in the median and were mostly too high, most of all in the magnets Fe and FeSn, at 1.7 and 2.6 times the measured."}, "notes": ["BoltzTraP2 interpolated the bands from 884 irreducible k-points. The sums over the Fermi surface are at 300 K, without spin–orbit coupling. The plasma frequency is Drude's, unscreened. All electrons are taken to have one mean free path λ, which isn't calculated. Correlations that make electrons heavier are left out.", "These are the figures of the magnetic order that is given, and can change much with that order.", "The remaining notes are on the crystal's structure and ground state.", "r²SCAN can give a metal moments that are too large, or that the real one lacks, and can choose the wrong order."], "caution": "The crystal's structure or ground state is in some doubt; see the notes after the results.", "values": {"plasma_frequency_eV": 3.06, "rms_fermi_velocity_1e5_m_per_s": 3.99, "resistivity_times_mean_free_path_1e-16_ohm_m2": 22.6, "lowest_plasma_frequency_eV": 1.09, "highest_plasma_frequency_eV": 3.66, "resistivity_times_mean_free_path_along_best_axis_1e-16_ohm_m2": 15.8, "resistivity_times_mean_free_path_along_worst_axis_1e-16_ohm_m2": 162}, "structure": {"cell": {"a": 3.631, "c": 15.963}, "sites": [["Y", "1a", 0, 0, 0], ["Y", "2g", 0, 0, 0.2265], ["Y", "2h", 0.5, 0.5, 0.3865], ["Ag", "1b", 0, 0, 0.5], ["Ag", "2h", 0.5, 0.5, 0.1156]], "relaxed_in": "r²SCAN", "starting_structure": "a calculated one from the Alexandria database"}, "ground_state": {"method": "r²SCAN", "program": "dft", "energy_above_hull_meV_per_atom": 20, "magnetic_order": "antiferromagnetic", "kind_of_order_is_decided_in_this_method": false}, "notes_on_the_results": {"notes": ["The plasma frequency is 3.66 eV in the ab plane and 1.09 along c, with a root mean square of 3.06. On their own k-mesh, these sums have 0.59 states per eV and atom at the Fermi level.", "The resistivity times λ is 15.8 × 10⁻¹⁶ Ω m² in the ab plane and 162 along c, with a harmonic mean of 22.6.", "The remaining notes are on the crystal's structure and ground state.", "The magnetic order is undecided, since the lowest states are too close to rank with confidence."]}, "run_times": {"this_property": ["r²SCAN single point with band energies, 9 runs (16 atoms, 196 k-points, spin-polarised): from 31 s (bands at 30 k-points) to 2.1 min (bands at 320 k-points) on 16 vCPUs (AMD EPYC), summing to 12 min.", "BoltzTraP2, band interpolation and Boltzmann transport, 4 runs (16 atoms, 30 bands): from 4 s (30 irreducible k-points) to 16 s (884 irreducible k-points) on 4 vCPUs (AMD EPYC), summing to 35 s.", "Together these used 3.2 vCPU-hours."]}}